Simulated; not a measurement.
{"material": "amorphous Y₀.₅Zr₀.₅O₁.₂₇N₀.₃₂ on GaN", "family": "amorphous insulators on GaN and silicon carbide", "design": {"channel": "GaN", "host": "Zr", "guest": "Y", "share": 0.5, "nitrogen": 0.2}, "what": "one periodic stack of amorphous Y₀.₅Zr₀.₅O₁.₂₇N₀.₃₂ and GaN(0001), with two interfaces", "formula": "Ga120Y21Zr21H18N135O60", "method": "Quenched from the melt with the learned potential PET-MAD, and partly relaxed in r²SCAN with the channel's inner planes held. The barriers use this stack's line-up, HSE06 edges for the channel, and dielectric-dependent PBE0 edges for the vibrating glass. The channel is two mirrored halves, whose backs are capped with hydrogen and face each other across a gap.", "check_against_measurements": {"summary": "Barriers for holes were compared with 18 photoemission values from three groups, mostly of simple oxides on GaN. A change of insulator within one group's values was 0.63 eV off, against 1.03 eV for predicting no change, but among the metal oxides alone it was hardly better than predicting no change. Barriers for electrons failed the same check (1.6 eV off, no better than no change), and oxynitrides, the interface's own dipole and the other properties are unchecked.", "properties": {"barrier for holes": {"bar": "missed, with an error in a change of 0.63 eV, where 0.5 was allowed and predicting no change gives 1.03", "least_change_taken_as_resolved": "0.65 eV"}}, "failed": {"barrier for electrons": "an error in a change of 1.63 eV, against a bar of 0.50 and 1.60 for predicting no change"}}, "known_limit": "Against 12 measured cases on GaN and SiC, ten of this method's conduction edges were within about 0.8 eV, as often high as low. MgO's was about 3 eV too low, and that of an oxide of Al and Ti 1.5 eV too high. So a change in the barrier for electrons between insulators was no better than predicting none.", "caveats": ["By our own rule, a cell is partly crystallised if its cations' strongest Bragg peak is over half a perfect crystal's. Glassy ones have 0.15 to 0.4 of it, and some lie between.", "The hybrid's gaps of these glasses can miss those of real films by about 2 eV either way. Silica's is 9.9 eV against a measured 8.9 (Afanas'ev and Stesmans, 2000), and MgO's barriers on GaN are 2.3 eV for holes and 0.1 for electrons, against a measured 1.2 and 2.8 (Supardan and colleagues, 2019)."], "against_photoemission": "This very pair wasn't compared. In the check's ZrO₂ on GaN, the insulator's conduction edge over the channel's valence edge is 0.32 eV below one group's measured value, and the barrier for holes is 0.75 eV above one group's measured value. Nitrogen moves the valence edge, and this design may miss by another amount.", "quench_ps": 13.8, "partly_crystallised": false, "strongest_bragg_peak_of_the_cations": 0.3, "barriers_ev": {"electrons": 1.364, "holes": -0.017}, "r2scan_gap_at_one_k_point_ev": 1.663, "largest_force_left_ev_angstrom": 0.379, "structure_from_learned_potential": {"lattice_angstrom": [[9.567, 5.524, 0.0], [-9.567, 5.524, 0.0], [0.0, 0.0, 47.982]], "sites_fractional": [["Ga", 0.004, 0.4994, 0.587], ["Ga", 0.1698, 0.8363, 0.5869], ["Ga", 0.0019, 0.0032, 0.5838], ["Ga", 0.1715, 0.3312, 0.583], ["Ga", 0.3289, 0.6613, 0.5814], ["Ga", 0.3342, 0.1682, 0.5846], ["Ga", 0.5019, 0.5079, 0.5876], ["Ga", 0.6719, 0.835, 0.5816], ["Ga", 0.5027, 0.9965, 0.582], ["Ga", 0.6648, 0.3383, 0.5842], ["Ga", 0.837, 0.6722, 0.5873], ["Ga", 0.8333, 0.1688, 0.5836], ["N", 0.1633, 0.6681, 0.5719], ["N", 0.3344, 0.0005, 0.5717], ["N", 0.1683, 0.165, 0.5705], ["N", 0.3355, 0.4978, 0.5704], ["N", 0.5002, 0.8279, 0.57], ["N", 0.4977, 0.3381, 0.5723], ["N", 0.6718, 0.6663, 0.5715], ["N", 0.8371, 0.0048, 0.5703], ["N", 0.6651, 0.1697, 0.5708], ["N", 0.8396, 0.5051, 0.5734], ["N", 0.0031, 0.8353, 0.5726], ["N", 0.0051, 0.3369, 0.5719], ["Ga", 0.1652, 0.6668, 0.5308], ["Ga", 0.3324, 0.9997, 0.5308], ["Ga", 0.167, 0.1663, 0.5301], ["Ga", 0.3344, 0.4992, 0.5301], ["Ga", 0.5, 0.8325, 0.5296], ["Ga", 0.4993, 0.3345, 0.5312], ["Ga", 0.6673, 0.6652, 0.5308], ["Ga", 0.8343, 0.001, 0.5299], ["Ga", 0.6666, 0.1675, 0.5302], ["Ga", 0.835, 0.5015, 0.5315], ["Ga", 0.0003, 0.833, 0.5313], ["Ga", 0.0011, 0.3347, 0.5307], ["N", 0.0, 0.5, 0.5173], ["N", 0.1667, 0.8333, 0.5173], ["N", 0.0, 0.0, 0.5173], ["N", 0.1667, 0.3333, 0.5173], ["N", 0.3333, 0.6667, 0.5173], ["N", 0.3333, 0.1667, 0.5173], ["N", 0.5, 0.5, 0.5173], ["N", 0.6667, 0.8333, 0.5173], ["N", 0.5, 0.0, 0.5173], ["N", 0.6667, 0.3333, 0.5173], ["N", 0.8333, 0.6667, 0.5173], ["N", 0.8333, 0.1667, 0.5173], ["Ga", 0.0, 0.5, 0.4765], ["Ga", 0.1667, 0.8333, 0.4765], ["Ga", 0.0, 0.0, 0.4765], ["Ga", 0.1667, 0.3333, 0.4765], ["Ga", 0.3333, 0.6667, 0.4765], ["Ga", 0.3333, 0.1667, 0.4765], ["Ga", 0.5, 0.5, 0.4765], ["Ga", 0.6667, 0.8333, 0.4765], ["Ga", 0.5, 0.0, 0.4765], ["Ga", 0.6667, 0.3333, 0.4765], ["Ga", 0.8333, 0.6667, 0.4765], ["Ga", 0.8333, 0.1667, 0.4765], ["N", 0.1667, 0.6667, 0.4632], ["N", 0.3333, 1.0, 0.4632], ["N", 0.1667, 0.1667, 0.4632], ["N", 0.3333, 0.5, 0.4632], ["N", 0.5, 0.8333, 0.4632], ["N", 0.5, 0.3333, 0.4632], ["N", 0.6667, 0.6667, 0.4632], ["N", 0.8333, 1.0, 0.4632], ["N", 0.6667, 0.1667, 0.4632], ["N", 0.8333, 0.5, 0.4632], ["N", 0.0, 0.8333, 0.4632], ["N", 1.0, 0.3333, 0.4632], ["Ga", 0.1667, 0.6667, 0.4224], ["Ga", 0.3333, 1.0, 0.4224], ["Ga", 0.1667, 0.1667, 0.4224], ["Ga", 0.3333, 0.5, 0.4224], ["Ga", 0.5, 0.8333, 0.4224], ["Ga", 0.5, 0.3333, 0.4224], ["Ga", 0.6667, 0.6667, 0.4224], ["Ga", 0.8333, 1.0, 0.4224], ["Ga", 0.6667, 0.1667, 0.4224], ["Ga", 0.8333, 0.5, 0.4224], ["Ga", 0.0, 0.8333, 0.4224], ["Ga", 1.0, 0.3333, 0.4224], ["N", 0.0, 0.5, 0.409], ["N", 0.1667, 0.8333, 0.409], ["N", 0.0, 0.0, 0.409], ["N", 0.1667, 0.3333, 0.409], ["N", 0.3333, 0.6667, 0.409], ["N", 0.3333, 0.1667, 0.409], ["N", 0.5, 0.5, 0.409], ["N", 0.6667, 0.8333, 0.409], ["N", 0.5, 0.0, 0.409], ["N", 0.6667, 0.3333, 0.409], ["N", 0.8333, 0.6667, 0.409], ["N", 0.8333, 0.1667, 0.409], ["Ga", 0.0, 0.5, 0.3682], ["Ga", 0.1667, 0.8333, 0.3682], ["Ga", 0.0, 0.0, 0.3682], ["Ga", 0.1667, 0.3333, 0.3682], ["Ga", 0.3333, 0.6667, 0.3682], ["Ga", 0.3333, 0.1667, 0.3682], ["Ga", 0.5, 0.5, 0.3682], ["Ga", 0.6667, 0.8333, 0.3682], ["Ga", 0.5, 0.0, 0.3682], ["Ga", 0.6667, 0.3333, 0.3682], ["Ga", 0.8333, 0.6667, 0.3682], ["Ga", 0.8333, 0.1667, 0.3682], ["N", 0.1667, 0.6667, 0.3549], ["N", 0.3333, 1.0, 0.3549], ["N", 0.1667, 0.1667, 0.3549], ["N", 0.3333, 0.5, 0.3549], ["N", 0.5, 0.8333, 0.3549], ["N", 0.5, 0.3333, 0.3549], ["N", 0.6667, 0.6667, 0.3549], ["N", 0.8333, 1.0, 0.3549], ["N", 0.6667, 0.1667, 0.3549], ["N", 0.8333, 0.5, 0.3549], ["N", 0.0, 0.8333, 0.3549], ["N", 1.0, 0.3333, 0.3549], ["H", 0.3333, 1.0, 0.3336], ["H", 0.1667, 0.1667, 0.3336], ["H", 0.3333, 0.5, 0.3336], ["H", 0.5, 0.8333, 0.3336], ["H", 0.6667, 0.6667, 0.3336], ["H", 0.6667, 0.1667, 0.3336], ["H", 0.8333, 0.5, 0.3336], ["H", 0.0, 0.8333, 0.3336], ["H", 1.0, 0.3333, 0.3336], ["Ga", 0.9968, 0.4982, 0.9971], ["Ga", 0.1638, 0.8377, 0.0016], ["Ga", 0.0012, 0.0098, 0.9995], ["Ga", 0.1779, 0.3386, 0.9982], ["Ga", 0.3315, 0.6701, 0.9969], ["Ga", 0.3312, 0.1655, 0.999], ["Ga", 0.5004, 0.5091, 0.0036], ["Ga", 0.6767, 0.8463, 0.9999], ["Ga", 0.5048, 0.0067, 0.0002], ["Ga", 0.6568, 0.3372, 0.9974], ["Ga", 0.833, 0.6698, 0.0074], ["Ga", 0.8371, 0.1727, 0.0018], ["N", 0.1623, 0.6671, 0.0118], ["N", 0.3347, 0.0022, 0.0137], ["N", 0.1689, 0.1701, 0.0134], ["N", 0.333, 0.5094, 0.0141], ["N", 0.5022, 0.8357, 0.012], ["N", 0.4954, 0.3361, 0.0133], ["N", 0.6709, 0.6772, 0.0149], ["N", 0.8372, 0.0071, 0.0147], ["N", 0.6685, 0.1762, 0.0128], ["N", 0.8308, 0.4999, 0.0119], ["N", 0.9983, 0.8398, 0.0135], ["N", 0.0079, 0.3394, 0.0124], ["Ga", 0.1666, 0.6659, 0.0532], ["Ga", 0.3342, 0.001, 0.0542], ["Ga", 0.1676, 0.168, 0.0538], ["Ga", 0.3317, 0.501, 0.0542], ["Ga", 0.4994, 0.8328, 0.0533], ["Ga", 0.4993, 0.3325, 0.054], ["Ga", 0.666, 0.6684, 0.0556], ["Ga", 0.834, 0.0005, 0.0547], ["Ga", 0.6667, 0.1678, 0.0538], ["Ga", 0.8333, 0.4974, 0.0542], ["Ga", 0.0017, 0.8363, 0.055], ["Ga", 0.0024, 0.3347, 0.0534], ["N", 0.0, 0.5, 0.0675], ["N", 0.1667, 0.8333, 0.0675], ["N", 0.0, 0.0, 0.0675], ["N", 0.1667, 0.3333, 0.0675], ["N", 0.3333, 0.6667, 0.0675], ["N", 0.3333, 0.1667, 0.0675], ["N", 0.5, 0.5, 0.0675], ["N", 0.6667, 0.8333, 0.0675], ["N", 0.5, 0.0, 0.0675], ["N", 0.6667, 0.3333, 0.0675], ["N", 0.8333, 0.6667, 0.0675], ["N", 0.8333, 0.1667, 0.0675], ["Ga", 0.0, 0.5, 0.1083], ["Ga", 0.1667, 0.8333, 0.1083], ["Ga", 0.0, 0.0, 0.1083], ["Ga", 0.1667, 0.3333, 0.1083], ["Ga", 0.3333, 0.6667, 0.1083], ["Ga", 0.3333, 0.1667, 0.1083], ["Ga", 0.5, 0.5, 0.1083], ["Ga", 0.6667, 0.8333, 0.1083], ["Ga", 0.5, 0.0, 0.1083], ["Ga", 0.6667, 0.3333, 0.1083], ["Ga", 0.8333, 0.6667, 0.1083], ["Ga", 0.8333, 0.1667, 0.1083], ["N", 0.1667, 0.6667, 0.1216], ["N", 0.3333, 1.0, 0.1216], ["N", 0.1667, 0.1667, 0.1216], ["N", 0.3333, 0.5, 0.1216], ["N", 0.5, 0.8333, 0.1216], ["N", 0.5, 0.3333, 0.1216], ["N", 0.6667, 0.6667, 0.1216], ["N", 0.8333, 1.0, 0.1216], ["N", 0.6667, 0.1667, 0.1216], ["N", 0.8333, 0.5, 0.1216], ["N", 0.0, 0.8333, 0.1216], ["N", 1.0, 0.3333, 0.1216], ["Ga", 0.1667, 0.6667, 0.1624], ["Ga", 0.3333, 1.0, 0.1624], ["Ga", 0.1667, 0.1667, 0.1624], ["Ga", 0.3333, 0.5, 0.1624], ["Ga", 0.5, 0.8333, 0.1624], ["Ga", 0.5, 0.3333, 0.1624], ["Ga", 0.6667, 0.6667, 0.1624], ["Ga", 0.8333, 1.0, 0.1624], ["Ga", 0.6667, 0.1667, 0.1624], ["Ga", 0.8333, 0.5, 0.1624], ["Ga", 0.0, 0.8333, 0.1624], ["Ga", 1.0, 0.3333, 0.1624], ["N", 0.0, 0.5, 0.1757], ["N", 0.1667, 0.8333, 0.1757], ["N", 0.0, 0.0, 0.1757], ["N", 0.1667, 0.3333, 0.1757], ["N", 0.3333, 0.6667, 0.1757], ["N", 0.3333, 0.1667, 0.1757], ["N", 0.5, 0.5, 0.1757], ["N", 0.6667, 0.8333, 0.1757], ["N", 0.5, 0.0, 0.1757], ["N", 0.6667, 0.3333, 0.1757], ["N", 0.8333, 0.6667, 0.1757], ["N", 0.8333, 0.1667, 0.1757], ["Ga", 0.0, 0.5, 0.2165], ["Ga", 0.1667, 0.8333, 0.2165], ["Ga", 0.0, 0.0, 0.2165], ["Ga", 0.1667, 0.3333, 0.2165], ["Ga", 0.3333, 0.6667, 0.2165], ["Ga", 0.3333, 0.1667, 0.2165], ["Ga", 0.5, 0.5, 0.2165], ["Ga", 0.6667, 0.8333, 0.2165], ["Ga", 0.5, 0.0, 0.2165], ["Ga", 0.6667, 0.3333, 0.2165], ["Ga", 0.8333, 0.6667, 0.2165], ["Ga", 0.8333, 0.1667, 0.2165], ["N", 0.1667, 0.6667, 0.2299], ["N", 0.3333, 1.0, 0.2299], ["N", 0.1667, 0.1667, 0.2299], ["N", 0.3333, 0.5, 0.2299], ["N", 0.5, 0.8333, 0.2299], ["N", 0.5, 0.3333, 0.2299], ["N", 0.6667, 0.6667, 0.2299], ["N", 0.8333, 1.0, 0.2299], ["N", 0.6667, 0.1667, 0.2299], ["N", 0.8333, 0.5, 0.2299], ["N", 0.0, 0.8333, 0.2299], ["N", 1.0, 0.3333, 0.2299], ["H", 0.3333, 1.0, 0.2511], ["H", 0.1667, 0.1667, 0.2511], ["H", 0.3333, 0.5, 0.2511], ["H", 0.5, 0.8333, 0.2511], ["H", 0.6667, 0.6667, 0.2511], ["H", 0.6667, 0.1667, 0.2511], ["H", 0.8333, 0.5, 0.2511], ["H", 0.0, 0.8333, 0.2511], ["H", 1.0, 0.3333, 0.2511], ["O", 0.4987, 0.0072, 0.9617], ["Y", 0.1452, 0.4648, 0.9365], ["Zr", 0.8556, 0.042, 0.9347], ["O", 0.8486, 0.8101, 0.7368], ["Zr", 0.9482, 0.8989, 0.8672], ["O", 0.972, 0.4643, 0.9584], ["O", 0.7979, 0.3501, 0.8943], ["Y", 0.8156, 0.3862, 0.7112], ["O", 0.1224, 0.7481, 0.6946], ["O", 0.7477, 0.7122, 0.678], ["O", 0.3137, 0.3731, 0.7561], ["O", 0.6882, 0.8482, 0.6198], ["Y", 0.66, 0.8282, 0.8196], ["N", 0.3237, 0.6818, 0.9555], ["Zr", 0.1139, 0.2796, 0.8808], ["N", 0.9396, 0.3026, 0.7315], ["O", 0.1366, 0.291, 0.6753], ["Y", 0.658, 0.1282, 0.8722], ["Zr", 0.9622, 0.511, 0.8741], ["O", 0.242, 0.5672, 0.7313], ["O", 0.1747, 0.5014, 0.7995], ["O", 0.7119, 0.8697, 0.9609], ["Y", 0.925, 0.1716, 0.8203], ["Zr", 0.0507, 0.8358, 0.8056], ["O", 0.7297, 0.4575, 0.7426], ["N", 0.6208, 0.6126, 0.794], ["Zr", 0.2993, 0.7202, 0.7037], ["Y", 0.4009, 0.4442, 0.8028], ["O", 0.3145, 0.1453, 0.6237], ["O", 0.6779, 0.8975, 0.6722], ["N", 0.2846, 0.2732, 0.8967], ["Y", 0.2295, 0.8492, 0.8669], ["O", 0.5268, 0.4192, 0.845], ["O", 0.828, 0.4527, 0.8401], ["O", 0.8827, 0.3088, 0.7893], ["O", 0.853, 0.7031, 0.6276], ["Zr", 0.4507, 0.1994, 0.6998], ["O", 0.4073, 0.885, 0.6722], ["O", 0.06, 0.1037, 0.7302], ["O", 0.2604, 0.0654, 0.676], ["O", 0.0164, 0.4919, 0.6296], ["Y", 0.7721, 0.2856, 0.9383], ["N", 0.1316, 0.9504, 0.845], ["O", 0.75, 0.7564, 0.8547], ["O", 0.4405, 0.0589, 0.8609], ["N", 0.4773, 0.3798, 0.6888], ["O", 0.9863, 0.0003, 0.6765], ["Y", 0.6308, 0.5003, 0.6542], ["Y", 0.4435, 0.5054, 0.8731], ["O", 0.7766, 0.015, 0.7239], ["Y", 0.7302, 0.5763, 0.8301], ["O", 0.9913, 0.1008, 0.8588], ["N", 0.1003, 0.9367, 0.7691], ["Y", 0.1152, 0.3819, 0.7619], ["Zr", 0.829, 0.8678, 0.648], ["Zr", 0.9677, 0.5025, 0.8085], ["O", 0.9527, 0.9544, 0.9075], ["O", 0.6159, 0.171, 0.7226], ["Zr", 0.1836, 0.4651, 0.646], ["Zr", 0.3727, 0.0097, 0.6443], ["O", 0.7143, 0.0316, 0.8403], ["Y", 0.0113, 0.671, 0.6527], ["Y", 0.4853, 0.7679, 0.6427], ["N", 0.5562, 0.1594, 0.6658], ["Zr", 0.223, 0.552, 0.8409], ["N", 0.0653, 0.176, 0.7847], ["Y", 0.5323, 0.7033, 0.9418], ["Y", 0.1546, 0.028, 0.9324], ["O", 0.0036, 0.3682, 0.8457], ["Y", 0.106, 0.9436, 0.7151], ["Zr", 0.7656, 0.285, 0.6461], ["O", 0.1599, 0.8588, 0.9632], ["O", 0.2558, 0.3733, 0.8443], ["Zr", 0.6177, 0.0354, 0.6913], ["O", 0.8255, 0.4771, 0.6698], ["N", 0.3222, 0.5963, 0.6753], ["O", 0.8929, 0.8823, 0.8082], ["O", 0.9853, 0.7044, 0.8796], ["N", 0.8145, 0.2054, 0.6803], ["N", 0.8987, 0.6295, 0.7921], ["Y", 0.7481, 0.1537, 0.7577], ["O", 0.1874, 0.3153, 0.6221], ["O", 0.004, 0.0126, 0.6231], ["Zr", 0.3243, 0.8661, 0.9452], ["O", 0.3165, 0.1012, 0.7317], ["O", 0.2996, 0.6235, 0.6192], ["O", 0.0031, 0.0283, 0.9615], ["O", 0.8248, 0.188, 0.6206], ["O", 0.5298, 0.561, 0.9127], ["O", 0.4843, 0.9552, 0.6196], ["Zr", 0.1581, 0.1462, 0.6499], ["Zr", 0.9583, 0.1761, 0.7031], ["N", 0.3639, 0.2269, 0.8016], ["O", 0.4395, 0.6579, 0.8389], ["O", 0.3241, 0.1588, 0.9604], ["O", 0.5083, 0.8373, 0.7164], ["O", 0.267, 0.9214, 0.9106], ["N", 0.1253, 0.6706, 0.8334], ["O", 0.579, 0.6242, 0.7315], ["O", 0.8342, 0.1632, 0.9637], ["O", 0.9984, 0.2435, 0.9167], ["O", 0.2312, 0.3633, 0.9609], ["Y", 0.342, 0.1825, 0.8468], ["O", 0.6664, 0.3669, 0.6221], ["Zr", 0.9323, 0.9891, 0.7675], ["Zr", 0.7412, 0.6193, 0.7609], ["Zr", 0.2473, 0.1618, 0.7682], ["O", 0.7545, 0.9944, 0.784], ["O", 0.6348, 0.3419, 0.9589], ["O", 0.7035, 0.0566, 0.9117], ["Zr", 0.6881, 0.8015, 0.7114], ["Y", 0.437, 0.363, 0.94], ["N", 0.1674, 0.5197, 0.8868], ["Y", 0.377, 0.4758, 0.7144], ["O", 0.1779, 0.8379, 0.6264], ["O", 0.5261, 0.5449, 0.9667], ["O", 0.5135, 0.5494, 0.6251]]}, "structure_after_r2scan": {"lattice_angstrom": [[9.567, 5.524, 0.0], [-9.567, 5.524, 0.0], [0.0, 0.0, 47.982]], "sites_fractional": [["Ga", 0.0008, 0.4933, 0.5875], ["Ga", 0.1648, 0.8288, 0.587], ["Ga", 0.9974, 0.9968, 0.5843], ["Ga", 0.1691, 0.3248, 0.5834], ["Ga", 0.3244, 0.6543, 0.5818], ["Ga", 0.3302, 0.1609, 0.5854], ["Ga", 0.499, 0.5021, 0.5878], ["Ga", 0.6682, 0.83, 0.5821], ["Ga", 0.4984, 0.9899, 0.5828], ["Ga", 0.6608, 0.331, 0.5847], ["Ga", 0.8327, 0.6655, 0.5873], ["Ga", 0.8307, 0.1639, 0.5839], ["N", 0.16, 0.6621, 0.5718], ["N", 0.3307, 0.9942, 0.5718], ["N", 0.1648, 0.1584, 0.5707], ["N", 0.3328, 0.4919, 0.5704], ["N", 0.4963, 0.822, 0.5702], ["N", 0.4939, 0.3318, 0.5725], ["N", 0.6684, 0.6615, 0.5715], ["N", 0.8336, 0.9995, 0.5705], ["N", 0.6616, 0.1634, 0.571], ["N", 0.8355, 0.4985, 0.5736], ["N", 0.9991, 0.8296, 0.5726], ["N", 0.0029, 0.3317, 0.572], ["Ga", 0.1648, 0.6663, 0.531], ["Ga", 0.3323, 0.9992, 0.5311], ["Ga", 0.1667, 0.1655, 0.5304], ["Ga", 0.3342, 0.4986, 0.5303], ["Ga", 0.4996, 0.8319, 0.5299], ["Ga", 0.4986, 0.3336, 0.5315], ["Ga", 0.6669, 0.6648, 0.531], ["Ga", 0.834, 0.0005, 0.5302], ["Ga", 0.6659, 0.1667, 0.5305], ["Ga", 0.8345, 0.5007, 0.5318], ["Ga", 0.9998, 0.8324, 0.5315], ["Ga", 0.0008, 0.3342, 0.531], ["N", 0.0, 0.5, 0.5173], ["N", 0.1667, 0.8333, 0.5173], ["N", 0.0, 0.0, 0.5173], ["N", 0.1667, 0.3333, 0.5173], ["N", 0.3333, 0.6667, 0.5173], ["N", 0.3333, 0.1667, 0.5173], ["N", 0.5, 0.5, 0.5173], ["N", 0.6667, 0.8333, 0.5173], ["N", 0.5, 0.0, 0.5173], ["N", 0.6667, 0.3333, 0.5173], ["N", 0.8333, 0.6667, 0.5173], ["N", 0.8333, 0.1667, 0.5173], ["Ga", 0.0, 0.5, 0.4765], ["Ga", 0.1667, 0.8333, 0.4765], ["Ga", 0.0, 0.0, 0.4765], ["Ga", 0.1667, 0.3333, 0.4765], ["Ga", 0.3333, 0.6667, 0.4765], ["Ga", 0.3333, 0.1667, 0.4765], ["Ga", 0.5, 0.5, 0.4765], ["Ga", 0.6667, 0.8333, 0.4765], ["Ga", 0.5, 0.0, 0.4765], ["Ga", 0.6667, 0.3333, 0.4765], ["Ga", 0.8333, 0.6667, 0.4765], ["Ga", 0.8333, 0.1667, 0.4765], ["N", 0.1667, 0.6667, 0.4632], ["N", 0.3333, 1.0, 0.4632], ["N", 0.1667, 0.1667, 0.4632], ["N", 0.3333, 0.5, 0.4632], ["N", 0.5, 0.8333, 0.4632], ["N", 0.5, 0.3333, 0.4632], ["N", 0.6667, 0.6667, 0.4632], ["N", 0.8333, 1.0, 0.4632], ["N", 0.6667, 0.1667, 0.4632], ["N", 0.8333, 0.5, 0.4632], ["N", 0.0, 0.8333, 0.4632], ["N", 1.0, 0.3333, 0.4632], ["Ga", 0.1667, 0.6667, 0.4224], ["Ga", 0.3333, 1.0, 0.4224], ["Ga", 0.1667, 0.1667, 0.4224], ["Ga", 0.3333, 0.5, 0.4224], ["Ga", 0.5, 0.8333, 0.4224], ["Ga", 0.5, 0.3333, 0.4224], ["Ga", 0.6667, 0.6667, 0.4224], ["Ga", 0.8333, 1.0, 0.4224], ["Ga", 0.6667, 0.1667, 0.4224], ["Ga", 0.8333, 0.5, 0.4224], ["Ga", 0.0, 0.8333, 0.4224], ["Ga", 1.0, 0.3333, 0.4224], ["N", 0.0, 0.5, 0.409], ["N", 0.1667, 0.8333, 0.409], ["N", 0.0, 0.0, 0.409], ["N", 0.1667, 0.3333, 0.409], ["N", 0.3333, 0.6667, 0.409], ["N", 0.3333, 0.1667, 0.409], ["N", 0.5, 0.5, 0.409], ["N", 0.6667, 0.8333, 0.409], ["N", 0.5, 0.0, 0.409], ["N", 0.6667, 0.3333, 0.409], ["N", 0.8333, 0.6667, 0.409], ["N", 0.8333, 0.1667, 0.409], ["Ga", 0.0, 0.5, 0.3682], ["Ga", 0.1667, 0.8333, 0.3682], ["Ga", 0.0, 0.0, 0.3682], ["Ga", 0.1667, 0.3333, 0.3682], ["Ga", 0.3333, 0.6667, 0.3682], ["Ga", 0.3333, 0.1667, 0.3682], ["Ga", 0.5, 0.5, 0.3682], ["Ga", 0.6667, 0.8333, 0.3682], ["Ga", 0.5, 0.0, 0.3682], ["Ga", 0.6667, 0.3333, 0.3682], ["Ga", 0.8333, 0.6667, 0.3682], ["Ga", 0.8333, 0.1667, 0.3682], ["N", 0.1667, 0.6667, 0.3549], ["N", 0.3333, 1.0, 0.3549], ["N", 0.1667, 0.1667, 0.3549], ["N", 0.3333, 0.5, 0.3549], ["N", 0.5, 0.8333, 0.3549], ["N", 0.5, 0.3333, 0.3549], ["N", 0.6667, 0.6667, 0.3549], ["N", 0.8333, 1.0, 0.3549], ["N", 0.6667, 0.1667, 0.3549], ["N", 0.8333, 0.5, 0.3549], ["N", 0.0, 0.8333, 0.3549], ["N", 1.0, 0.3333, 0.3549], ["H", 0.3333, 1.0, 0.3336], ["H", 0.1667, 0.1667, 0.3336], ["H", 0.3333, 0.5, 0.3336], ["H", 0.5, 0.8333, 0.3336], ["H", 0.6667, 0.6667, 0.3336], ["H", 0.6667, 0.1667, 0.3336], ["H", 0.8333, 0.5, 0.3336], ["H", 0.0, 0.8333, 0.3336], ["H", 1.0, 0.3333, 0.3336], ["Ga", 0.0021, 0.5, 0.9973], ["Ga", 0.1637, 0.8369, 0.0019], ["Ga", 0.0007, 0.0082, 0.9987], ["Ga", 0.1762, 0.3374, 0.9982], ["Ga", 0.3339, 0.6717, 0.9967], ["Ga", 0.3302, 0.1634, 0.9982], ["Ga", 0.5029, 0.5103, 0.0009], ["Ga", 0.6766, 0.8425, 0.0006], ["Ga", 0.5059, 0.0072, 0.0001], ["Ga", 0.6577, 0.337, 0.9981], ["Ga", 0.8333, 0.6691, 0.0065], ["Ga", 0.8344, 0.1694, 0.0007], ["N", 0.1649, 0.6677, 0.0123], ["N", 0.3352, 0.0022, 0.0138], ["N", 0.1683, 0.1687, 0.013], ["N", 0.3349, 0.5087, 0.0133], ["N", 0.5038, 0.8365, 0.0123], ["N", 0.4944, 0.336, 0.0128], ["N", 0.6705, 0.6736, 0.0149], ["N", 0.8381, 0.0071, 0.0145], ["N", 0.6691, 0.1758, 0.0132], ["N", 0.8341, 0.5008, 0.012], ["N", 0.998, 0.8393, 0.0136], ["N", 0.0058, 0.3365, 0.0121], ["Ga", 0.1669, 0.6658, 0.0533], ["Ga", 0.3345, 0.0015, 0.054], ["Ga", 0.1674, 0.1676, 0.0534], ["Ga", 0.3327, 0.5013, 0.0535], ["Ga", 0.4996, 0.833, 0.0533], ["Ga", 0.4986, 0.3329, 0.0534], ["Ga", 0.6655, 0.6675, 0.0553], ["Ga", 0.8343, 0.0011, 0.0544], ["Ga", 0.6668, 0.1677, 0.0538], ["Ga", 0.8336, 0.4978, 0.054], ["Ga", 0.0011, 0.8361, 0.0548], ["Ga", 0.0017, 0.3337, 0.0531], ["N", 0.0, 0.5, 0.0675], ["N", 0.1667, 0.8333, 0.0675], ["N", 0.0, 0.0, 0.0675], ["N", 0.1667, 0.3333, 0.0675], ["N", 0.3333, 0.6667, 0.0675], ["N", 0.3333, 0.1667, 0.0675], ["N", 0.5, 0.5, 0.0675], ["N", 0.6667, 0.8333, 0.0675], ["N", 0.5, 0.0, 0.0675], ["N", 0.6667, 0.3333, 0.0675], ["N", 0.8333, 0.6667, 0.0675], ["N", 0.8333, 0.1667, 0.0675], ["Ga", 0.0, 0.5, 0.1083], ["Ga", 0.1667, 0.8333, 0.1083], ["Ga", 0.0, 0.0, 0.1083], ["Ga", 0.1667, 0.3333, 0.1083], ["Ga", 0.3333, 0.6667, 0.1083], ["Ga", 0.3333, 0.1667, 0.1083], ["Ga", 0.5, 0.5, 0.1083], ["Ga", 0.6667, 0.8333, 0.1083], ["Ga", 0.5, 0.0, 0.1083], ["Ga", 0.6667, 0.3333, 0.1083], ["Ga", 0.8333, 0.6667, 0.1083], ["Ga", 0.8333, 0.1667, 0.1083], ["N", 0.1667, 0.6667, 0.1216], ["N", 0.3333, 1.0, 0.1216], ["N", 0.1667, 0.1667, 0.1216], ["N", 0.3333, 0.5, 0.1216], ["N", 0.5, 0.8333, 0.1216], ["N", 0.5, 0.3333, 0.1216], ["N", 0.6667, 0.6667, 0.1216], ["N", 0.8333, 1.0, 0.1216], ["N", 0.6667, 0.1667, 0.1216], ["N", 0.8333, 0.5, 0.1216], ["N", 0.0, 0.8333, 0.1216], ["N", 1.0, 0.3333, 0.1216], ["Ga", 0.1667, 0.6667, 0.1624], ["Ga", 0.3333, 1.0, 0.1624], ["Ga", 0.1667, 0.1667, 0.1624], ["Ga", 0.3333, 0.5, 0.1624], ["Ga", 0.5, 0.8333, 0.1624], ["Ga", 0.5, 0.3333, 0.1624], ["Ga", 0.6667, 0.6667, 0.1624], ["Ga", 0.8333, 1.0, 0.1624], ["Ga", 0.6667, 0.1667, 0.1624], ["Ga", 0.8333, 0.5, 0.1624], ["Ga", 0.0, 0.8333, 0.1624], ["Ga", 1.0, 0.3333, 0.1624], ["N", 0.0, 0.5, 0.1757], ["N", 0.1667, 0.8333, 0.1757], ["N", 0.0, 0.0, 0.1757], ["N", 0.1667, 0.3333, 0.1757], ["N", 0.3333, 0.6667, 0.1757], ["N", 0.3333, 0.1667, 0.1757], ["N", 0.5, 0.5, 0.1757], ["N", 0.6667, 0.8333, 0.1757], ["N", 0.5, 0.0, 0.1757], ["N", 0.6667, 0.3333, 0.1757], ["N", 0.8333, 0.6667, 0.1757], ["N", 0.8333, 0.1667, 0.1757], ["Ga", 0.0, 0.5, 0.2165], ["Ga", 0.1667, 0.8333, 0.2165], ["Ga", 0.0, 0.0, 0.2165], ["Ga", 0.1667, 0.3333, 0.2165], ["Ga", 0.3333, 0.6667, 0.2165], ["Ga", 0.3333, 0.1667, 0.2165], ["Ga", 0.5, 0.5, 0.2165], ["Ga", 0.6667, 0.8333, 0.2165], ["Ga", 0.5, 0.0, 0.2165], ["Ga", 0.6667, 0.3333, 0.2165], ["Ga", 0.8333, 0.6667, 0.2165], ["Ga", 0.8333, 0.1667, 0.2165], ["N", 0.1667, 0.6667, 0.2299], ["N", 0.3333, 1.0, 0.2299], ["N", 0.1667, 0.1667, 0.2299], ["N", 0.3333, 0.5, 0.2299], ["N", 0.5, 0.8333, 0.2299], ["N", 0.5, 0.3333, 0.2299], ["N", 0.6667, 0.6667, 0.2299], ["N", 0.8333, 1.0, 0.2299], ["N", 0.6667, 0.1667, 0.2299], ["N", 0.8333, 0.5, 0.2299], ["N", 0.0, 0.8333, 0.2299], ["N", 1.0, 0.3333, 0.2299], ["H", 0.3333, 1.0, 0.2511], ["H", 0.1667, 0.1667, 0.2511], ["H", 0.3333, 0.5, 0.2511], ["H", 0.5, 0.8333, 0.2511], ["H", 0.6667, 0.6667, 0.2511], ["H", 0.6667, 0.1667, 0.2511], ["H", 0.8333, 0.5, 0.2511], ["H", 0.0, 0.8333, 0.2511], ["H", 1.0, 0.3333, 0.2511], ["O", 0.4982, 0.0103, 0.9619], ["Y", 0.1668, 0.4786, 0.9342], ["Zr", 0.8473, 0.0235, 0.9351], ["O", 0.8286, 0.7811, 0.7386], ["Zr", 0.9017, 0.8986, 0.8639], ["O", 0.9894, 0.4691, 0.9587], ["O", 0.7567, 0.2657, 0.895], ["Y", 0.7948, 0.3577, 0.7117], ["O", 0.1074, 0.7203, 0.6945], ["O", 0.7352, 0.6867, 0.6784], ["O", 0.2959, 0.3403, 0.7581], ["O", 0.6776, 0.8353, 0.6202], ["Y", 0.6327, 0.7913, 0.8182], ["N", 0.328, 0.6882, 0.9561], ["Zr", 0.1167, 0.2658, 0.8816], ["N", 0.9216, 0.2752, 0.7312], ["O", 0.1145, 0.2647, 0.6749], ["Y", 0.6222, 0.0461, 0.8774], ["Zr", 0.9195, 0.4278, 0.8745], ["O", 0.2249, 0.5373, 0.7316], ["O", 0.1606, 0.477, 0.7994], ["O", 0.7176, 0.8574, 0.9631], ["Y", 0.9014, 0.1438, 0.8196], ["Zr", 0.0291, 0.8013, 0.8095], ["O", 0.7121, 0.4288, 0.744], ["N", 0.5972, 0.5762, 0.7963], ["Zr", 0.2823, 0.6913, 0.7041], ["Y", 0.3745, 0.4055, 0.8048], ["O", 0.3025, 0.1256, 0.624], ["O", 0.66, 0.8675, 0.6729], ["N", 0.2599, 0.2256, 0.8988], ["Y", 0.1488, 0.7716, 0.8736], ["O", 0.5116, 0.3866, 0.8496], ["O", 0.8031, 0.4104, 0.8391], ["O", 0.868, 0.2824, 0.7882], ["O", 0.8416, 0.6854, 0.6274], ["Zr", 0.4303, 0.1721, 0.7009], ["O", 0.3915, 0.8587, 0.6723], ["O", 0.0321, 0.068, 0.7313], ["O", 0.2431, 0.0407, 0.6765], ["O", 0.0107, 0.4829, 0.629], ["Y", 0.7895, 0.3059, 0.9403], ["N", 0.0708, 0.8903, 0.8514], ["O", 0.6992, 0.7052, 0.8575], ["O", 0.4339, 0.03, 0.8631], ["N", 0.4601, 0.3533, 0.6898], ["O", 0.9724, 0.9738, 0.6766], ["Y", 0.6144, 0.4748, 0.6551], ["Y", 0.4574, 0.5247, 0.8705], ["O", 0.7528, 0.9869, 0.7239], ["Y", 0.7115, 0.5416, 0.8325], ["O", 0.0021, 0.1053, 0.8559], ["N", 0.0788, 0.907, 0.7723], ["Y", 0.0961, 0.3518, 0.7625], ["Zr", 0.8144, 0.845, 0.6485], ["Zr", 0.9478, 0.4741, 0.8084], ["O", 0.9351, 0.9414, 0.9057], ["O", 0.5941, 0.141, 0.7235], ["Zr", 0.1692, 0.4445, 0.6458], ["Zr", 0.356, 0.9862, 0.6452], ["O", 0.718, 0.9821, 0.8457], ["Y", 0.9956, 0.65, 0.6531], ["Y", 0.4723, 0.7461, 0.643], ["N", 0.5374, 0.1357, 0.6671], ["Zr", 0.2065, 0.5389, 0.8403], ["N", 0.0456, 0.1462, 0.7853], ["Y", 0.5358, 0.7204, 0.9386], ["Y", 0.1484, 0.0225, 0.9291], ["O", 0.9929, 0.3471, 0.8422], ["Y", 0.0856, 0.9151, 0.7162], ["Zr", 0.744, 0.2572, 0.6471], ["O", 0.1561, 0.8531, 0.9639], ["O", 0.2609, 0.3759, 0.8471], ["Zr", 0.5976, 0.0055, 0.6925], ["O", 0.811, 0.45, 0.67], ["N", 0.3073, 0.5701, 0.6754], ["O", 0.8684, 0.8559, 0.8128], ["O", 0.9448, 0.6047, 0.8877], ["N", 0.7928, 0.1734, 0.6806], ["N", 0.8759, 0.6037, 0.7938], ["Y", 0.7292, 0.1248, 0.7578], ["O", 0.18, 0.2991, 0.6221], ["O", 0.9905, 0.9959, 0.6234], ["Zr", 0.3222, 0.8688, 0.9459], ["O", 0.2918, 0.0721, 0.7327], ["O", 0.2893, 0.6051, 0.6191], ["O", 0.9998, 0.0228, 0.9605], ["O", 0.8197, 0.1785, 0.6209], ["O", 0.4242, 0.5352, 0.9136], ["O", 0.4734, 0.9415, 0.62], ["Zr", 0.1445, 0.1251, 0.6504], ["Zr", 0.9389, 0.1479, 0.7034], ["N", 0.3347, 0.1879, 0.8059], ["O", 0.4218, 0.6548, 0.839], ["O", 0.3164, 0.1521, 0.9598], ["O", 0.4893, 0.8067, 0.717], ["O", 0.25, 0.9017, 0.9108], ["N", 0.1033, 0.6531, 0.8314], ["O", 0.5619, 0.5974, 0.7324], ["O", 0.8145, 0.1515, 0.9625], ["O", 0.9801, 0.2269, 0.9154], ["O", 0.2237, 0.3577, 0.9608], ["Y", 0.3442, 0.1574, 0.8527], ["O", 0.6516, 0.3454, 0.6225], ["Zr", 0.9146, 0.9569, 0.7697], ["Zr", 0.7197, 0.5878, 0.7627], ["Zr", 0.227, 0.1275, 0.7711], ["O", 0.7358, 0.9681, 0.7852], ["O", 0.6437, 0.3462, 0.9601], ["O", 0.6549, 0.9312, 0.9126], ["Zr", 0.6718, 0.7738, 0.7121], ["Y", 0.41, 0.3568, 0.9399], ["N", 0.1447, 0.4964, 0.885], ["Y", 0.3602, 0.4468, 0.7165], ["O", 0.1641, 0.819, 0.6264], ["O", 0.5309, 0.5487, 0.964], ["O", 0.5081, 0.5367, 0.6255]]}, "definitions": "The barrier for holes is the channel's valence edge less the insulator's, and that for electrons is the insulator's conduction edge less the channel's. By our own rule, the glass's valence edge passes over one filled level for every 20 anions, which in oxides usually puts it 0.2 to 0.7 eV under the highest, and with nitrogen can put it further. Its conduction edge passes over up to as many empty levels that are spread over fewer than ten atoms.", "run_times": ["r²SCAN and HSE06 on the channel's crystal (4 atoms): 11 s on 16 vCPUs (Intel Xeon).", "melt, quench and vibrations of the glass with PET-MAD, 6 runs (99 atoms): 1,512 to 1,624 s each on 4 vCPUs (AMD EPYC).", "r²SCAN relaxation of the glass in the DFT code, 6 runs (99 atoms): 198 to 818 s each on 16 vCPUs (AMD EPYC, Intel Xeon).", "levels of the glass in the DFT code, once with HSE06 and twice with dielectric-dependent PBE0, 6 runs (99 atoms): 198 to 499 s each on 16 vCPUs (AMD EPYC, Intel Xeon).", "melt and quench of the insulator on the channel with PET-MAD, 10 runs (285 atoms): 1,061 to 1,895 s each on 16 vCPUs (AMD EPYC).", "r²SCAN relaxation of the stack in the DFT code, 10 runs (375 atoms): 337 to 793 s each on 16 vCPUs (AMD EPYC, Intel Xeon)."]}